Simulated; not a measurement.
{"formula": "CaMnOSe", "space_group": "Cmc2_1", "property": "electric field gradients and quadrupole couplings", "method": {"name": "r²SCAN", "program": "dft", "known_error": "In our tests on 74 crystals, none a known magnet or with a U, 83 quadrupole couplings lay typically 10% from the measured ones, but small ones can be far off, and in four salts with nearly degenerate d orbitals Fe's Mössbauer splittings were mostly 1.6 to 3 times too large."}, "notes": ["The gradients are for atoms at rest. Vzz is the tensor's principal value of largest size. A coupling is the size of eQVzz/h, for the isotope's tabulated quadrupole moment Q (Stone, IAEA, INDC(NDS)-0833, 2021).", "The gradients are those of the magnetic state, whose order, uneven filling of the orbitals or slight distortion can give a site a gradient or an asymmetry that the structure's symmetry forbids. Where it makes a site's atoms differ, the largest is given. An NQR line leaves out the hyperfine field of that order, which would split it.", "The remaining notes are on the crystal's structure and ground state.", "r²SCAN can choose the wrong magnetic order, or give one to a crystal that really has none."], "caution": "The crystal's structure or ground state is in some doubt; see the notes after the results.", "values": {"sites": {"Ca": {"Vzz_1e21_V_per_m2": -3.49, "asymmetry": 0.47, "isotope": "43Ca", "quadrupole_coupling_size_MHz": 3.44, "highest_NQR_line_MHz": 0.721}, "Mn": {"Vzz_1e21_V_per_m2": -9.01, "asymmetry": 0.4, "Vzz_axis": "at 20° to its shortest bond (to O)", "isotope": "55Mn", "quadrupole_coupling_size_MHz": 71.9, "highest_NQR_line_MHz": 20.9}, "O": {"Vzz_1e21_V_per_m2": 2.34, "asymmetry": 0.54, "isotope": "17O", "quadrupole_coupling_size_MHz": 1.45, "highest_NQR_line_MHz": 0.413}, "Se": {"Vzz_1e21_V_per_m2": -4.36, "asymmetry": 0.63}}}, "structure": {"cell": {"a": 3.882, "b": 13.528, "c": 5.949}, "sites": [["Ca", "4a", 0, 0.1629, 0], ["Mn", "4a", 0, 0.4504, 0.1204], ["O", "4a", 0, 0.4262, 0.4495], ["Se", "4a", 0, 0.162, 0.4951]], "relaxed_in": "r²SCAN", "starting_structure": "a calculated one from the Open Quantum Materials Database"}, "ground_state": {"method": "r²SCAN", "program": "dft", "energy_above_hull_meV_per_atom": 0, "magnetic_order": "antiferromagnetic"}, "notes_on_the_results": {"notes": ["By Löwdin's projections, Mn's d orbitals hold 5.35 electrons, and dxy + dx²−y² − (dxz + dyz)/2 − dz² is −0.03, with z along the axis of Vzz. These counts move charge from anions to cations, so they compare only between sites with like neighbours, and to about 0.03 electron. A positive imbalance makes Vzz more positive, but uneven p orbitals, which aren't counted, often outweigh it.", "The remaining notes are on the crystal's structure and ground state.", "Without a U, the gap in r²SCAN of a compound with moments on an open d shell can be several times too narrow."]}, "run_times": {"this_property": ["r²SCAN single point with electric field gradients (16 atoms, 150 k-points, spin-polarised): 31 s on 16 vCPUs (AMD EPYC).", "r²SCAN single point (16 atoms, 150 k-points, spin-polarised): 44 s on 16 vCPUs (AMD EPYC).", "Together these used 20 vCPU-minutes."]}}